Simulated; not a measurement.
{"series": "N atoms through openings in monolayer 1H-WS₂", "what_changes": "the opening", "about": "These values are gathered from the members' own records, and the series may have further members that aren't given here. A pair of members is compared in the methods that have both. The methods disagree on it if two put it in opposite orders, each by more than any stated margin, and it's otherwise too close to tell if one is within that margin. Signs are counted likewise. A percentage is null where the mean size is within the margin. Agreement between methods doesn't show that they're right.", "quantities": [{"quantity": "the barrier for one neutral atom to pass through, from where it lands on the upper face (0 where it falls into the opening; a low one can hide a deep trap, as it leaves out the energy to get away), in eV", "methods_and_checks": ["Plane-wave PAW DFT in VASP 6.6.1, on a neutral, free-standing sheet. r²SCAN+rVV10 (in TaS₂ and NbS₂, rev-vdW-DF2) relaxed the minima and paths, which the learned potential PET-MAD-S 1.6 proposed, and the other functionals are single points at its structures. Energies are static, with no zero-point terms. This kind missed its only measured barrier: r²SCAN+rVV10 gives 4.2 eV for H through flat graphene, four times the 1.0 eV that one lab infers for it (Sun et al., arXiv:1912.09220), perhaps of another process. H's binding to graphene is within 3% of a value inferred from its lifetime on graphite, and Si's bond in graphene's vacancy within 4% of its imaged length. Six of seven observed sites or moments are right. The exception is H on h-BN, which is seen on B in a thin film, and here rests unbonded. Nothing is checked for the chalcogenides, or for a barrier at a defect. The search can miss a lower path or minimum. Two random cases that were searched again, harder and from another seed, gave the same within 1 meV, which is too few to say how often. The cell's size is still untested for atoms. The other functionals are at the main one's lattice constant, so part of their spread is strain. In graphene and h-BN, RPBE gains about 0.8 eV for each Å by which the sheet's bonds lengthen in all, which can be most of a low barrier, and rev-vdW-DF2 a third of that. "], "members": [{"member": "no defect", "note": "A trap lies on the path, out of which the atom has to climb about 3.1 eV in r²SCAN+rVV10, more than the barrier from above. In r²SCAN+rVV10 the top lies 0.5 eV over the free atom, so a landed atom leaves the sheet more easily than it passes, unless leaving has as high a barrier, which wasn't calculated.", "r²SCAN+rVV10": 1.43, "HSE06+D3(BJ)": 1.34, "rev-vdW-DF2": 1.18, "RPBE+D3(0)": 1.69}, {"member": "one S vacancy in the upper face", "note": "There is no barrier to give, as no path gave a reliable top. The roughly relaxed images of a path with no reliable top rise to about 6.2 eV over the upper landing, in r²SCAN+rVV10 on the quicker settings, though they may have skipped a higher point, or lie over a lower way."}, {"member": "two S vacancies, one in each face and as close as they can be", "note": "In r²SCAN+rVV10 the top lies 6.0 eV under the free atom, so the barrier and any rate are only those of moving between two bound sites, and not of getting free. From above the atom first stopped at a height of 3.1 Å, but a way with no hump of over 0.1 eV leads on from there to a minimum that is 6.24 eV lower, in r²SCAN+rVV10 on the quicker settings, if the spin changes freely. So that minimum is taken as the landing. In r²SCAN+rVV10 the opening holds the atom 5.5 eV more tightly than the perfect sheet's face does, so getting away costs more than passing.", "r²SCAN+rVV10": 0.35, "HSE06+D3(BJ)": 0.33, "rev-vdW-DF2": 0.37, "RPBE+D3(0)": 0.38}]}, {"quantity": "the atom's binding energy in the deepest minimum that was found at the opening with the sheet's atoms in their places, from the free atom (positive where it binds), in eV", "methods_and_checks": ["Plane-wave PAW DFT in VASP 6.6.1, on a neutral, free-standing sheet. r²SCAN+rVV10 (in TaS₂ and NbS₂, rev-vdW-DF2) relaxed the minima and paths, which the learned potential PET-MAD-S 1.6 proposed, and the other functionals are single points at its structures. Energies are static, with no zero-point terms. This kind missed its only measured barrier: r²SCAN+rVV10 gives 4.2 eV for H through flat graphene, four times the 1.0 eV that one lab infers for it (Sun et al., arXiv:1912.09220), perhaps of another process. H's binding to graphene is within 3% of a value inferred from its lifetime on graphite, and Si's bond in graphene's vacancy within 4% of its imaged length. Six of seven observed sites or moments are right. The exception is H on h-BN, which is seen on B in a thin film, and here rests unbonded. Nothing is checked for the chalcogenides, or for a barrier at a defect. The search can miss a lower path or minimum. Two random cases that were searched again, harder and from another seed, gave the same within 1 meV, which is too few to say how often. The cell's size is still untested for atoms. The other functionals are at the main one's lattice constant, so part of their spread is strain. In graphene and h-BN, RPBE gains about 0.8 eV for each Å by which the sheet's bonds lengthen in all, which can be most of a low barrier, and rev-vdW-DF2 a third of that. "], "members": [{"member": "no defect", "note": "In r²SCAN+rVV10 a minimum with an atom of the sheet out of its place lies 1.63 eV deeper.", "r²SCAN+rVV10": 0.96, "HSE06+D3(BJ)": 0.91, "rev-vdW-DF2": 1.5}, {"member": "one S vacancy in the upper face", "r²SCAN+rVV10": 6.17, "HSE06+D3(BJ)": 6.15, "rev-vdW-DF2": 6.49, "RPBE+D3(0)": 6.1}, {"member": "two S vacancies, one in each face and as close as they can be", "r²SCAN+rVV10": 6.4, "HSE06+D3(BJ)": 6.6, "rev-vdW-DF2": 6.58, "RPBE+D3(0)": 6.2}]}]}